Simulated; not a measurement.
{"formula": "Sn3O4", "space_group": "P4_2/mbc", "property": "point defect", "of": {"defect": "F on O's site", "site": ["O", "8g", 0.3314, 0.8314, 0.25]}, "method": {"name": "DD-RSH-CAM supercell at one k-point, with the atoms held where r²SCAN left them after a search in PBEsol, and corrected for its size", "program": "VASP 6.6.1, with our DFT code for the band gap and the permittivities, and pydefect 0.10.1 for the correction", "known_error": "Seventeen donors' levels were 0.19 eV from measured ones on average, but the six deeper than 0.1 eV were 0.4 off and the worst 1.7."}, "notes": ["VASP then ran DD-RSH-CAM on four of the defect's structures and on the perfect cell, with the atoms held. Those are the states that were stable in r²SCAN or might become so, and the hybrid hasn't tested any other charge. The valence-band top is the perfect cell's highest level, moved by r²SCAN's step from its k-point to the true top, and the gap of 2.9 eV is DD-RSH-CAM's by our DFT code. These values leave out spin–orbit coupling, which hardly changes the ground state's gap. DD-RSH-CAM's share of exact exchange falls from 100% at short range to 19% at long range, which is the inverse of the crystal's electronic permittivity, and is half way between at 0.4 Å.", "Only the nearest neighbours are listed, so longer bonds may be left out.", "In our tests on nine oxides of Zn, Cd or main-group metals, DD-RSH-CAM's gap was always wider than the measured one, by 0.7 eV on average. So this gap may be too wide, and levels may lie nearer one edge or both than is given.", "The remaining notes are on the crystal's structure and ground state.", "The gap in r²SCAN is typically 20 to 30% too narrow, by our tests."], "structure": {"cell": {"a": 8.678, "c": 6.222}, "sites": [["Sn", "4d", 0, 0.5, 0.25], ["Sn", "8h", 0.1482, 0.1657, 0], ["O", "8g", 0.3314, 0.8314, 0.25], ["O", "8h", 0.1002, 0.6246, 0]], "relaxed_in": "r²SCAN", "starting_structure": "a guess, made by putting other elements into another crystal's structure, and relaxing or resizing it with learned potentials"}, "values": {"host_band_gap_eV": 2.91, "stable_charges": [1, -1], "transition_levels": [{"charges": "+1/-1", "above_valence_band_eV": 2.11, "below_conduction_band_eV": 0.8}]}, "ground_state": {"method": "r²SCAN", "program": "our DFT code", "energy_above_hull_meV_per_atom": 38, "magnetic_order": "none"}, "notes_on_the_results": {"notes": ["Charges from +1 to −1 were calculated, in a supercell of 56 atoms whose images lie 10.7 Å apart. There, at one mean-value k-point, away from Γ, VASP relaxed 13 defect structures with PBEsol, and then, with r²SCAN, the best at each charge that the defect held. A relaxation stops, often at its first step in the second functional, once it is predicted to gain under 4 meV more in the first or 8 meV in the second, and that gain is counted. One that runs out of steps may have up to 50 meV left. The size correction (after Kumagai and Oba) uses a static permittivity of 11.0 to 14.0 by axis. Of two sites it is on the one that is lowest at a charge of +1, by 0.05 eV in PBEsol. Its other charges were started only there, and on another site its levels may differ.", "As the Fermi level rises through the gap, the defect's charge goes from +1 to −1. (+1/−1) lies 2.11 eV above the valence-band top and 0.80 eV below the conduction-band bottom. It takes more than one electron at once (negative U), and there the charge 0 lies 0.50 eV higher.", "Counting from the valence-band top, the study from r²SCAN's energies, in HSE06's gap of 2.4 eV, has (+1/−1) at 1.67 eV. That puts (+1/−1) 0.68 eV below HSE06's conduction-band bottom.", "At a charge of +1, it has 3 Sn at 2.23 to 2.30 Å, where O had 3 Sn at 2.07 to 2.13 Å. At a charge of −1, it has 2 Sn at 2.14 to 2.32 Å, where O had 3 Sn at 2.07 to 2.13 Å (of which 1 Sn is now 2.97 Å away), and lies 1.4 Å off the site."]}, "run_times": {"this_property": ["Our DFT code, r²SCAN DFPT permittivity and Born charges with their ground state (28 atoms, 45 k-points, further k-points of its own for the field's response): 41 s on 16 vCPUs (AMD EPYC).", "Our DFT code, RPA@r²SCAN dielectric matrix at one q-point with its ground state (28 atoms, 2 k-points, 1,954 empty bands, 150 eV screening cutoff): 1.8 min on 16 vCPUs (AMD EPYC).", "Our DFT code, DD-RSH-CAM single point (28 atoms, 36 k-points): 3.4 min on 16 vCPUs (AMD EPYC).", "Our DFT code, DD-RSH-CAM's screened stand-in single point with band energies (28 atoms, 36 k-points, bands at 1 k-point): 3.3 min on 16 vCPUs (AMD EPYC).", "Our DFT code, r²SCAN single point (28 atoms, 24 k-points): 18 s on 4 vCPUs (AMD EPYC).", "Our DFT code, HSE06 single point with band energies (28 atoms, 36 k-points, bands at 1 k-point): 2.6 min on 16 vCPUs (AMD EPYC).", "Our DFT code, r²SCAN single point with band energies (28 atoms, 54 k-points, bands at 4 k-points): 30 s on 4 vCPUs (AMD EPYC).", "Our DFT code, r²SCAN DFPT Γ-point phonons, permittivity and Born charges with their ground state (28 atoms, 45 k-points, further k-points of its own for the field's response): 2.0 min on 16 vCPUs (AMD EPYC).", "pydefect, finite-size charge corrections, 18 runs: 2 to 3 s each on 4 vCPUs, summing to 43 s.", "Its runs, timed or not, include those on the perfect crystal, and the semilocal search for the defect's structures."]}}